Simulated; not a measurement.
{"formula": "ZrS2", "space_group": "R-3m", "property": "relaxed structure and formation energy", "method": {"name": "r²SCAN+rVV10", "program": "dft", "known_error": "On layered crystals in our tests, it missed measured formation enthalpies by 0.08 eV per atom and volumes by 1.9% on average. Its competing phases and elements may have used any of our builds. Put on one zero, their energies agreed within 0.13 meV per atom in nine of ten, but about one magnetic run in fifty ended in another state."}, "notes": ["A learned potential took the relaxation's first steps, and DFT finished it. No distortion of lower symmetry was looked for, except any that an order of spins or orbitals brings, so the crystal may be unstable against one.", "The hull is built from a list of measured and predicted phases of these elements, in the same method. Most of those were relaxed by a learned potential and then loosely by DFT, which in a few left the potential's cell as it was.", "In our tests the cohesive energies of 22 transition metals missed by 0.4 eV per atom on average, and a compound carries its elements' errors in proportion.", "The formation energy is relative to ω-Zr (lower in r²SCAN+rVV10 than its usual form) and orthorhombic S₈."], "caution": "Some of these results are doubtful; see the notes after them.", "values": {"formation_energy_eV_per_atom": -1.788, "energy_above_hull_meV_per_atom": 8, "cohesive_energy_eV_per_atom": 5.83, "band_gap_eV": 1.09, "gap_is_direct": false, "least_direct_gap_eV": 1.88, "density_g_per_cm3": 3.67, "volume_Å3_per_atom": 23.4, "magnetic_order": "none", "dimensions_of_bonding": 2, "is_polar": false, "nearest_neighbours_Å": {"Zr–S": 2.57}, "neighbours": {"Zr": "6 S at 2.57 Å [ZrS₆ octahedron]", "S": "3 Zr at 2.57 Å"}, "shortest_distances_of_other_pairs_Å": {"Zr–Zr": 3.68}, "lowest_mixture_of_other_formulas": [{"formula": "Zr13S24", "space_group": "P-1", "share_of_atoms": 0.822, "formation_energy_eV_per_atom": -1.806, "structure_is_by_analogy": true}, {"formula": "ZrS3", "space_group": "P2_1/m", "share_of_atoms": 0.178, "formation_energy_eV_per_atom": -1.439, "structure_is_from": "the Materials Project"}], "energy_above_that_mixture_meV_per_atom": -47}, "measured": ["Measured on ZrS2 (P-3m1): band gap 1.7 eV.", "Measured on ZrS2 (P-3m1): band gap 1.82 eV.", "Measured on ZrS2 (P-3m1): cohesive energy 5.98 eV per atom (heats of formation).", "Measured on ZrS2 (hexagonal, P-3m1): density 3.87 g/cm³.", "Measured on ZrS2 (P-3m1): density 3.82 g/cm³ (pycnometry).", "Measured on ZrS2 (hexagonal, P-3m1): density 3.82 g/cm³ (theoretical density).", "Measured on ZrS2 (hexagonal, P-3m1): formation enthalpy -577.4 kJ/mol (298 K).", "Measured on ZrS2 (hexagonal, P-3m1): formation enthalpy -577.4 kJ/mol, or -1.995 eV/atom (298 K)."], "structure": {"cell": {"a": 3.679, "c": 17.975}, "sites": [["Zr", "3a", 0, 0, 0], ["S", "6c", 0, 0, 0.2532]], "relaxed_in": "r²SCAN+rVV10", "before_relaxation": {"source": "a calculated one from the Alexandria database", "space_group": "R-3m", "cell": {"a": 3.691, "c": 20.163}, "sites": [["Zr", "3a", 0, 0, 0], ["S", "6c", 0, 0, 0.2611]]}}, "notes_on_the_results": {"notes": ["Through its 6 S, Zr shares edges with 6 Zr.", "The strongest bonds, judged by their lengths, form layers, and the shortest contact between those is S–S at 3.77 Å.", "The crystal lies 8 meV per atom above another structure of this formula, in space group P-3m1. That structure has a formation energy of −1.796 eV per atom and 22.9 Å³ per atom, and is listed with 9 atoms in its primitive cell. On its own mesh of k-points, that structure's gap is 1.2 eV in r²SCAN+rVV10.", "No moments survive from a start with parallel spins.", "The band gap is indirect, from a point near k = (0.07, 0.07, 0) to the zone-boundary point k = (0, 0.5, 1). The least direct gap lies at Γ. Here k is in the reciprocal axes of the conventional cell.", "At its size, the gap in r²SCAN+rVV10 is typically 20 to 40% too narrow, by our tests, and can be under half the real one."]}, "run_times": {"relaxation_and_ground_state": ["The learned potential PET-MAD, first guess at the structure, which DFT may not use (3 atoms): 13 s on 4 vCPUs (AMD EPYC).", "r²SCAN+rVV10 single point (3 atoms, 108 k-points, spin-polarised): 5 s on 4 vCPUs (AMD EPYC).", "r²SCAN+rVV10 relaxation, 2 runs (3 atoms): 7 s (108 k-points, 7 steps) and 10 s (500 k-points, 6 steps) on 4 vCPUs (AMD EPYC).", "r²SCAN+rVV10 single point with band energies, 2 runs (3 atoms, 108 k-points): 5 s (bands at 99 k-points) and 5 s (bands at 16 k-points) on 4 vCPUs (AMD EPYC).", "Together these used 3.0 vCPU-minutes."]}}